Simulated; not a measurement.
{"formula": "OsOBr2", "space_group": "Immm", "property": "one free layer's structure and bands, and the energy to peel it off the crystal", "method": {"name": "r²SCAN+rVV10, with HSE06 for the gap that is marked so", "program": "dft", "known_error": "Layers with moments or a Hubbard U are all but untested against measurement, and in our tests of r²SCAN+rVV10 on others its exfoliation energies lay within the wide scatter of measurements for three crystals and 35% under the one measurement for a fourth, the gaps of 11 monolayers were on average a fifth narrower than tunnelling spectra give on a substrate (which itself narrows them), and the ionisation energies of three dichalcogenides were within 0.15 eV of the usual values on a substrate, so that with the narrow gaps their affinities came out 0.4 to 0.6 eV too large, while wide-gap BN's ionisation energy was 1.5 eV too small. Those tests were all without HSE06."}, "notes": ["The gap is called direct or indirect in the zone of the layer's magnetic cell.", "X lies along the layer's a, and Y along its b.", "The layer's values leave out spin–orbit coupling, which can narrow a gap by several tenths of an eV, and move its edges, where they have Os states.", "The free layer keeps the order of spins that it has within the crystal, and no other was tried.", "The shortest contact between the crystal's layers is Br–Br.", "The layer was relaxed with about 14 Å of vacuum between its images, keeping its symmetry, and wasn't tested for distortions or unstable vibrations. Its cell is converged to about 0.3% by its stress, with any steps made between relaxations in fixed cells.", "The space group and the ground state are the bulk crystal's, as are the sizes of the errors in the later notes, though their warnings about the method hold for the layer too.", "The remaining notes are on the crystal's structure and ground state.", "Without a U, the gap in r²SCAN+rVV10 of a compound with moments on an open d shell can be several times too narrow.", "r²SCAN+rVV10 can choose the wrong magnetic order, or give one to a crystal that really has none."], "caution": "Some of these results are doubtful; see the notes after them.", "values": {"exfoliation_energy_meV_per_Å2": 19.1, "exfoliation_energy_meV_per_atom": 67, "layer_band_gap_eV": 0.53, "layer_gap_is_direct": null, "layer_least_direct_gap_eV": 0.55, "layer_least_direct_gap_at": "S", "layer_band_gap_hse06_eV": 1.77, "layer_ionisation_energy_eV": 5.1, "layer_electron_affinity_eV": 4.57, "layer_magnetic_order": "antiferromagnetic", "layer_thickness_between_outermost_nuclei_Å": 3.42, "layer_strain_when_freed_percent": {"least": -0.8, "greatest": 0.0}, "layer_spacing_in_the_crystal_Å": 5.96, "shortest_contact_between_layers_Å": 3.68}, "structure": {"free_layer": {"layer_group_in_its_standard_setting": "pmmm", "cell": {"a": 3.735, "b": 7.402, "gamma": 90.0}, "columns": ["element", "x", "y", "height_Å", "moment_within_its_sphere_μB"], "atoms": [["Os", 0.5, 0.25, 0.0, -0.34], ["Os", 0.5, 0.75, 0.0, 0.34], ["O", 0.5, 0.0, 0.0, 0.0], ["O", 0.5, 0.5, 0.0, 0.0], ["Br", 0.0, 0.25, -1.711, 0.01], ["Br", 0.0, 0.75, -1.711, -0.01], ["Br", 0.0, 0.25, 1.711, 0.01], ["Br", 0.0, 0.75, 1.711, -0.01]], "relaxed_in": "r²SCAN+rVV10"}, "bulk_crystal": {"cell": {"a": 3.701, "b": 3.767, "c": 11.911}, "sites": [["Os", "2a", 0, 0, 0], ["O", "2b", 0, 0.5, 0.5], ["Br", "4j", 0.5, 0, 0.3577]], "relaxed_in": "r²SCAN+rVV10", "starting_structure": "a calculated one from the Open Quantum Materials Database"}}, "ground_state": {"method": "r²SCAN+rVV10", "program": "dft", "energy_above_hull_meV_per_atom": 0, "magnetic_order": "antiferromagnetic"}, "notes_on_the_results": {"notes": ["The layer's gap comes out indirect, with its valence top at Y and its conduction bottom at S, but by under 0.1 eV, too little for the method to settle.", "In HSE06, by the DFT code, at the same positions and without spin–orbit coupling, the layer's gap is 1.77 eV. The crystal's gap in HSE06 is 1.70 eV.", "In the DFT code's r²SCAN+rVV10, the layer's gap is 0.63 eV with spin–orbit coupling and 0.66 eV without. These runs didn't find the layer's own gap again, even without the coupling. The run with the coupling was started with the spins along the layer's normal.", "A gap from a run that may have left the layer's own state isn't given as a value.", "The cell given is the layer's magnetic one, with 2 times the area of its chemical cell.", "The remaining notes are on the crystal's structure and ground state.", "The ground state leaves out spin–orbit coupling, which is strong on Os, and can change or remove the moments, and with them the order and any gap.", "By the formula's charges, its Os has four 5d electrons, and in an octahedron spin–orbit coupling usually leaves such an ion with no moment (J = 0). So the real crystal may well have no moments on Os, and no order of them. In our tests K₂OsBr₆ and Ba₂YIrO₆ kept their moments even with the coupling, though both are really non-magnetic (Warzanowski et al., doi:10.1103/PhysRevB.108.125120, 2023; and Hammerath et al., arXiv:1707.06027, 2017)."]}, "run_times": {"this_property": ["r²SCAN+rVV10 single point, 3 runs (8 atoms, 280 k-points, spin-polarised): 8 to 13 s each on 16 vCPUs (AMD EPYC), summing to 31 s.", "r²SCAN+rVV10 single point, 2 runs (8 atoms, spin-polarised, cell with vacuum): 17 s (45 k-points) and 23 s (40 k-points) on 4 vCPUs (AMD EPYC).", "r²SCAN+rVV10 relaxation in a fixed cell, 4 runs (8 atoms, 40 k-points, spin-polarised, cell with vacuum, 4 steps): 12 to 15 s each on 16 vCPUs (AMD EPYC), summing to 54 s.", "r²SCAN+rVV10 single point with band energies, 4 runs (8 atoms, 45 k-points, spin-polarised, cell with vacuum): from 10 s (bands at 25 k-points) to 19 s (bands at 74 k-points) on 16 vCPUs (AMD EPYC), summing to 53 s.", "r²SCAN+rVV10 single point with band energies (8 atoms, 30 k-points, bands at 11 k-points, spin-polarised): 23 s on 4 vCPUs (AMD EPYC).", "HSE06 single point with band energies, 2 runs (8 atoms, spin-polarised): 22 s (18 k-points, bands at 6 k-points) and 30 s (60 k-points, bands at 7 k-points) on 16 vCPUs (AMD EPYC).", "r²SCAN+rVV10+SOC single point with band energies, 2 runs (8 atoms, 30 k-points): 12 s (bands at 11 k-points) and 18 s (with a search for the band edges over many further k-points) on 16 vCPUs (AMD EPYC).", "Together these used 63 vCPU-minutes."]}}